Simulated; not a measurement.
{"formula": "SrMg3SiN4", "space_group": "I4_1/a", "property": "an insulator's quasiparticle gap, as photoemission measures it", "method": {"name": "G₀W₀, starting from the crystal as relaxed in r²SCAN", "program": "dft", "settings": {"start": "r²SCAN"}, "as_run": ["G₀W₀ from r²SCAN, by the DFT code, on the structure that r²SCAN relaxed in the DFT code, with the screening's full dependence on frequency and without spin–orbit coupling or phonons."], "by_quantity": ["band gap, least direct gap: G₀W₀ from r²SCAN"], "in_general": "One step of many-body perturbation theory corrects a starting functional's band edges for screened exchange and correlation. Excitons, phonons and spin–orbit coupling, which usually lower absorption edges, are left out. Started from r²SCAN it averaged 0.1 eV above 24 simple solids' measured gaps, and started from HSE06 0.3, scattering by 0.2. From r²SCAN, shallow filled d levels left gaps too narrow, by 1.4 eV in CuCl and 0.5 in ZnO, probably partly because our basis is incomplete. The DFT code calculates the quasiparticle levels. Our own scripts extrapolate them in plane waves and k-points, interpolate the corrections onto the crystal's denser bands, and for heavy atoms may estimate spin–orbit coupling from its effect in r²SCAN.", "caveats": ["Those differ slightly, which adds to the error of any difference between the runs, and can by itself fail a check."]}, "notes": ["G₀W₀ from r²SCAN, by the DFT code, on the structure that r²SCAN relaxed in the DFT code, with the screening's full dependence on frequency and without spin–orbit coupling or phonons."], "structure": {"origin_choice": 2, "cell": {"a": 11.519, "c": 13.543}, "sites": [["Sr", "16f", 0.2393, 0.0113, 0.3248], ["Mg", "16f", 0.0032, 0.3898, 0.8204], ["Mg", "16f", 0.0213, 0.4104, 0.5604], ["Mg", "16f", 0.0264, 0.4044, 0.0621], ["Si", "16f", 0.0358, 0.427, 0.3064], ["N", "16f", 0.0436, 0.096, 0.4171], ["N", "16f", 0.0531, 0.0767, 0.2001], ["N", "16f", 0.0804, 0.0749, 0.6856], ["N", "16f", 0.0934, 0.086, 0.9485]], "relaxed_in": "r²SCAN", "starting_structure": "a measured one from the Crystallography Open Database"}, "values": {"band_gap_by_G₀W₀_from_r²SCAN_in_eV": 4.32, "least_direct_gap_by_G₀W₀_from_r²SCAN_in_eV": 4.66, "excess_of_the_least_direct_gap_over_the_band_gap_by_G₀W₀_from_r²SCAN_in_eV": 0.34}, "notes_on_the_results": {"notes": ["Band gap by G₀W₀: 4.32 eV, indirect, from the zone-boundary point k = (0, 0, 1) to Γ. The least direct gap is 4.66 eV, at Γ. Here k is in the reciprocal axes of the conventional cell.", "In r²SCAN, G₀W₀'s two edge states lie 3.17 eV apart. With bare exact exchange in place of r²SCAN's exchange and correlation they would lie 10.6 eV apart, so screening takes back 6.3 eV. The quasiparticles' weights Z are 0.77 at the top and 0.82 at the bottom.", "Convergence: 8 k-points, with the screening and the empty bands cut off at 100 eV, give an unconverged 4.03 eV. Extrapolating the mesh, from 4 and 8 points, changes that by 0.00 eV. Extrapolating the basis, by runs with harder PAW files and cutoffs of up to 260 eV on a coarser mesh, and by a remainder that is fitted to higher cutoffs in small cells, changes it by +0.29 eV. The numerical error is about ±0.06 eV, mostly from the basis.", "Spin–orbit coupling changes r²SCAN's gap by under 0.02 eV."], "on_the_method": {"caveats": ["The numerical error is about ±0.06 eV, mostly from the basis."], "uncertainty_of_the_calculation": {"band gap": "0.06 eV"}}}, "run_times": {"this_calculation": ["G₀W₀@r²SCAN quasiparticle energies with their ground state, 2 runs (72 atoms, 2,296 bands, 100 eV screening cutoff): 68 s (4 k-points) and 2.3 min (2×2×2 k-mesh) on 60 vCPUs (Intel Xeon).", "G₀W₀@r²SCAN quasiparticle energies with their ground state (72 atoms, 1 k-point, 2,296 bands, 100 eV screening cutoff): 22 s on 16 vCPUs (AMD EPYC).", "G₀W₀@r²SCAN quasiparticle energies with their ground state (72 atoms, 1 k-point, 2,451 bands, 105 eV screening cutoff): 9.9 min on 16 vCPUs (AMD EPYC).", "G₀W₀@r²SCAN quasiparticle energies with their ground state, 2 runs (72 atoms, 1 k-point): 23 min (4,580 bands, 165 eV screening cutoff) and 69 min (8,809 bands, 260 eV screening cutoff) on 60 vCPUs.", "r²SCAN+SOC single point with band energies (72 atoms, 16 k-points, with a search for the band edges over many further k-points): 94 s on 16 vCPUs (AMD EPYC).", "r²SCAN single point with band energies (72 atoms, 16 k-points, bands at 3 k-points): 11 s on 16 vCPUs (AMD EPYC).", "Together these used 99 vCPU-hours."]}}